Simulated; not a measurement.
{"formula": "Sr2MgWO6", "space_group": "I4/m", "property": "doping limits", "method": {"name": "r²SCAN supercells of the charged native defects, at one k-point, corrected for their size, and set against HSE06's band edges", "program": "VASP 6.6.1, with our DFT code for the band edges and the permittivity, and pydefect 0.10.1 for the correction", "known_error": "Where two crystals' limits differed by 0.75 eV or more, the one with the lower value had reached the higher measured carrier density in 26 of 26 p-type pairs, mostly against three oxides, and 36 of 47 n-type ones, and in wide gaps the limits can be too hopeful by 0.7 eV or more."}, "notes": ["The limits are from vacancies of Sr, Mg, W and O; the vacancy of a whole WO₆ ion; interstitial Sr, Mg, W and O; the antisites O on Sr, O on Mg, O on W, Sr on O, Mg on O, W on O, W on Sr, W on Mg, Sr on W and Mg on W. Net charges are in brackets, with any spin. With its electrons paired, each is taken at its usual charges, or, if it has none, at growing charges of both signs, up to one that is too great for it, and beyond 4 only as far as its ions' full charges lead. Unpaired electrons are tried where one of those states has a level for them. A listed state needn't be the defect's stable one anywhere in the gap, and at a high charge may include carriers that the host traps beside it. No molecular ion was calculated as an interstitial. The supercell has 60 atoms, and its images lie 9.7 Å apart. There, at one mean-value k-point, away from Γ, VASP relaxed 110 defect structures with PBEsol, and then, with r²SCAN, each defect's best at each charge that it held. A relaxation stops, often at its first step in the second functional, once it is predicted to gain under 4 meV more in the first or 8 meV in the second, and that gain is counted. One that runs out of steps may have up to 50 meV left. The size correction (after Kumagai and Oba) uses a static permittivity of 19 to 22 by axis.", "A limit is the Fermi level at which the first of these native defects costs nothing, and says nothing of whether a dopant dissolves or is shallow.", "The remaining notes are on the crystal's structure and ground state.", "In a wide-gap oxide of Ti, V, Nb, Ta, Mo or W, the gap in r²SCAN is typically 0 to 15% below the measured edge of absorption, by our tests."], "caution": "Some of these results are doubtful; see the notes after them.", "values": {"host_band_gap_eV": 4.46, "p_type_limit_above_valence_band_eV": 1.46, "n_type_limit_below_conduction_band_eV": -0.15, "growth_for_these_limits": "the best for each doping", "are_only_lower_bounds": true}, "structure": {"cell": {"a": 5.57, "c": 7.971}, "sites": [["Sr", "4d", 0, 0.5, 0.25], ["Mg", "2a", 0, 0, 0], ["W", "2b", 0, 0, 0.5], ["O", "4e", 0, 0, 0.259], ["O", "8h", 0.2238, 0.2946, 0]], "relaxed_in": "r²SCAN", "starting_structure": "a calculated one from the Materials Project"}, "ground_state": {"method": "r²SCAN", "program": "our DFT code", "energy_above_hull_meV_per_atom": 0, "magnetic_order": "none"}, "notes_on_the_results": {"notes": ["Aligned by the mean electrostatic potential, HSE06's valence-band top lies 0.74 eV below r²SCAN's, and its conduction-band bottom 0.38 eV above r²SCAN's, whose gap is 3.34 eV with the supercell's settings. These values leave out spin–orbit coupling, which narrows the ground state's gap by 0.02 eV. HSE06 can make a gap this wide too narrow, and both limits too hopeful. In our tests the limits were up to 0.7 eV too hopeful in main-group oxides and nitrides, and the gaps fell shortest in salts, while those of titanates and a tantalate were about right. The chemical potentials are bounded by the crystal's competing phases, calculated in our DFT code with r²SCAN at 0 K, and by O₂ at 1000 K and 1 bar, with free energies from CODATA and the NIST-JANAF tables. Any lower form of its own formula is ignored.", "p-type limit: 1.46 eV, counted from the valence-band top into the gap. With the Fermi level there, W on Mg (4+) costs nothing. This is in the growth that favours p-type doping most, with chemical potentials, counted from the elements at 0 K, of −4.85 eV for Sr, −4.85 eV for Mg, −9.04 eV for W and −1.10 eV for O, in equilibrium with O₂ gas at 1000 K and 1 bar, solid MgO from the Materials Project and solid SrO from the Materials Project.", "In that growth, with the Fermi level at the valence-band top, the formation energies, in the order in which the donors would pin it, are −5.83 eV for W on Mg (4+), −2.08 eV for the O vacancy (2+), −2.23 eV for W on Mg (3+, spin 1/2), −4.18 eV for the WO₆ vacancy (6+), −2.59 eV for the WO₆ vacancy (5+, spin 1/2), −0.57 eV for Mg on O (4+), 0.23 eV for W on Sr (4+), 1.87 eV for interstitial W (6+), 0.76 eV for interstitial Mg (2+), 1.57 eV for Sr on O (4+), 3.92 eV for W on O (7+, spin 1/2), 3.15 eV for interstitial W (5+, spin 1/2), 2.20 eV for W on Sr (3+, spin 1/2), 4.68 eV for W on O (6+), 2.50 eV for Mg on O (3+, spin 1/2), 5.86 eV for W on O (5+, spin 1/2), 3.92 eV for Sr on O (3+, spin 1/2), 1.38 eV for the O vacancy (+, spin 1/2), 4.32 eV for O on W (3+, spin 1/2), 5.87 eV for O on W (4+), 3.03 eV for interstitial Sr (2+), 7.68 eV for W on O (4+), 4.12 eV for O on Mg (2+), 5.44 eV for Mg on O (2+), 10.21 eV for W on O (3+, spin 1/2), 7.33 eV for Sr on O (2+), 4.59 eV for interstitial Mg (+, spin 1/2), 4.70 eV for O on Mg (+, spin 1/2), 13.27 eV for W on O (2+) and 16.84 eV for W on O (+, spin 1/2). Where a defect costs more at a greater charge, by these energies it never takes that charge with the Fermi level in the gap. For O on W (2+), a lower form of Sr on O (4+) and W on O (8+) there is only a rough estimate from PBEsol, by which each would pin the Fermi level later. W on Mg (4+) has 6 O at 1.92 Å, where Mg had 6 O at 2.06 Å.", "n-type limit: −0.15 eV, counted from the conduction-band bottom into the gap, and so inside the band. Only with the Fermi level there would the Mg vacancy (2−) and Mg on W (4−) cost nothing. In a gap this wide, the error in that edge leaves it open whether n-type doping is hindered. This is in the growth that favours n-type doping most, with chemical potentials, counted from the elements at 0 K, of −2.04 eV for Sr, −2.30 eV for Mg, 0.00 eV for W and −3.97 eV for O, in equilibrium with elemental W and solid Sr₃WO₆ from the Materials Project.", "In that growth, with the Fermi level at the conduction-band bottom, the formation energies, in the order in which the acceptors would pin it, are 0.29 eV for the Mg vacancy (2−), 0.58 eV for Mg on W (4−), 0.55 eV for the Sr vacancy (2−), 4.57 eV for the W vacancy (6−), 3.62 eV for O on Sr (4−), 2.83 eV for Mg on W (3−, spin 1/2), 4.04 eV for Sr on W (4−), 2.40 eV for interstitial O (2−), 6.27 eV for the W vacancy (5−, spin 1/2), 4.33 eV for O on Sr (3−, spin 1/2), 10.10 eV for O on W (6−), 6.10 eV for Sr on W (3−, spin 1/2), 11.04 eV for O on W (5−, spin 1/2), 5.53 eV for O on Mg (2−), 5.72 eV for O on Sr (2−), 12.44 eV for O on W (4−), 3.84 eV for interstitial O (−, spin 1/2), 13.66 eV for O on W (3−, spin 1/2), 9.64 eV for W on O (2−), 16.30 eV for O on W (2−), 9.94 eV for W on O (−, spin 1/2) and 18.17 eV for O on W (−, spin 1/2). For a lower form of O on Sr (4−), O on Mg (4−) and O on W (8−) there is only a rough estimate from PBEsol, by which each would pin the Fermi level later. Around the Mg vacancy (2−), its 6 nearest O (at first 2.06 Å away) move about 0.1 Å outwards.", "O on Sr (2+), O on Sr (+), O on Mg (4+) and O on Mg (3+) are left out, since each doesn't hold that charge here, and takes electrons from the valence band or from distant atoms. Sr on O (2−), Sr on O (−), Mg on O (2−), Mg on O (−), W on O (4−) and W on O (3−) are left out, since each doesn't hold that charge here, and gives electrons to the conduction band or to distant atoms. Whether a defect holds a charge was tested only in PBEsol or r²SCAN, so a state that is left out might be held with the Fermi level between r²SCAN's band edge and HSE06's. The n-type limit lies beyond r²SCAN's own band edge, so such a state could pin the Fermi level sooner. A hole or an electron in a wide orbital that is made of a band's own states is taken to move with that band's edge from r²SCAN to HSE06. The formation energies above include that change, which is 1.48 eV for O on W (4+) and 0.38 eV for W on O (−, spin 1/2).", "A self-trapped electron in the perfect crystal, which isn't counted here, costs nothing with the Fermi level 0.40 eV below the conduction-band bottom, so by this method it pins the Fermi level there first."]}, "run_times": {"this_property": ["Our DFT code, HSE06 single point with band energies (10 atoms, 4×4×4 k-mesh, bands at 5 k-points): 20 s on 16 vCPUs (AMD EPYC).", "Our DFT code, r²SCAN single point with band energies (10 atoms, 6×6×6 k-mesh, bands at 4 k-points): 6 s on 4 vCPUs (AMD EPYC).", "Our DFT code, r²SCAN DFPT Γ-point phonons, permittivity and Born charges with their ground state (10 atoms, 4×4×4 k-mesh, further k-points of its own for the field's response): 9 s on 16 vCPUs (AMD EPYC).", "pydefect, finite-size charge corrections, 164 runs: 1 to 4 s each on 4 vCPUs, summing to 6.9 min.", "Its runs, timed or not, include those on the perfect crystal, and any on an element, but not those behind its hull of competing phases."]}}